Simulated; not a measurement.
{"formula": "Ba2Pd4AgBi3", "space_group": "P-4m2", "property": "electric field gradients and quadrupole couplings", "method": {"name": "r²SCAN+rVV10", "program": "our DFT code", "known_error": "In our tests on 74 crystals, 83 quadrupole couplings of various elements lay typically 10% from the measured ones, and within 25% four times in five, though small ones can be far off."}, "notes": ["The gradients are for atoms at rest. Vzz is the tensor's principal value of largest size. A coupling is the size of eQVzz/h, for the isotope's tabulated quadrupole moment Q (Stone, IAEA, INDC(NDS)-0833, 2021, and for Bi arXiv:2503.19488). A site's number counts its element's sites in the structure's order. The gradients are calculated with harder PAW data than usual, which can change the gradients at elements other than Bi by about a tenth.", "Spin–orbit coupling is left out, which can move the gradients at and beside Bi. In our tests it moved some heavy elements' by next to nothing, and Bi's in Bi₂Se₃ by over half."], "caution": "Some of these results are doubtful; see the notes after them.", "values": {"sites": {"Ba": {"Vzz_1e21_V_per_m2": 1.26, "asymmetry": 0.38, "isotope": "137Ba", "quadrupole_coupling_size_MHz": 7.16, "highest_NQR_line_MHz": 3.67}, "Pd1": {"Vzz_1e21_V_per_m2": 2.85, "asymmetry": 0.0, "isotope": "105Pd", "quadrupole_coupling_size_MHz": 45.5, "highest_NQR_line_MHz": 13.7}, "Pd2": {"Vzz_1e21_V_per_m2": 2.78, "asymmetry": 0.0, "isotope": "105Pd", "quadrupole_coupling_size_MHz": 44.4, "highest_NQR_line_MHz": 13.3}, "Pd3": {"Vzz_1e21_V_per_m2": 4.55, "asymmetry": 0.25, "isotope": "105Pd", "quadrupole_coupling_size_MHz": 72.6, "highest_NQR_line_MHz": 21.5}, "Ag": {"Vzz_1e21_V_per_m2": 6.71, "asymmetry": 0.0}, "Bi1": {"Vzz_1e21_V_per_m2": -20.1, "asymmetry": 0.0, "Vzz_axis": "along c", "isotope": "209Bi", "quadrupole_coupling_size_MHz": 205, "highest_NQR_line_MHz": 34.1}, "Bi2": {"Vzz_1e21_V_per_m2": 6.33, "asymmetry": 0.52, "Vzz_axis": "along c (towards a neighbouring Pd)", "isotope": "209Bi", "quadrupole_coupling_size_MHz": 64.5, "highest_NQR_line_MHz": 10.5}}}, "structure": {"cell": {"a": 4.817, "c": 10.784}, "sites": [["Ba", "2g", 0, 0.5, 0.2506], ["Pd", "1a", 0, 0, 0], ["Pd", "1b", 0.5, 0.5, 0], ["Pd", "2g", 0, 0.5, 0.6214], ["Ag", "1c", 0.5, 0.5, 0.5], ["Bi", "1d", 0, 0, 0.5], ["Bi", "2g", 0, 0.5, 0.8743]], "relaxed_in": "r²SCAN+rVV10", "starting_structure": "a calculated one from the Alexandria database"}, "ground_state": {"method": "r²SCAN+rVV10", "program": "our DFT code", "energy_above_hull_meV_per_atom": 10, "magnetic_order": "none"}, "notes_on_the_results": {"notes": ["By Löwdin's projections, Bi1's p orbital along the axis of Vzz holds 1.20 electrons, and the two across it 1.17 each on average; Bi2's p orbital along the axis of Vzz holds 1.12 electrons, and the two across it 1.16 each on average. These counts move charge from anions to cations, so they compare only between sites with like neighbours, and to about 0.03 electron. In our tests an imbalance of under 0.2 electron followed the gradient poorly.", "The gradient at Pd1, Pd2 and Pd3 is what is left of large parts that cancel. In our repeats of gradients over 0.3 × 10²¹ V/m² that passed our other checks, our DFT code's and VASP's sizes differed by over a quarter at 3 of 36 sites of Pd and 12 of 55 of Pt.", "At Ba, Pd1, Pd2, Pd3 and Ag, a coarser mesh of k-points may change the gradient by up to a quarter, or by 0.04 × 10²¹ V/m² where it is small."]}, "run_times": {"this_property": ["Our DFT code, r²SCAN+rVV10 single point with electric field gradients, 2 runs (10 atoms, 800 eV cutoff): 75 s (726 k-points) and 96 s (1,568 k-points) on 16 vCPUs (AMD EPYC).", "Our DFT code, r²SCAN+rVV10 single point (10 atoms, 384 k-points): 66 s on 4 vCPUs (AMD EPYC).", "Together these used 50 vCPU-minutes."]}}